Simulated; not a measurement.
{"formula": "Sb6O13", "space_group": "Imm2", "property": "Mössbauer parameters", "of": {"nucleus": "121Sb"}, "method": {"name": "r²SCAN", "program": "dft", "known_error": "In our tests its isomer shifts missed 16 measured ones by 0.5 mm/s on average, and its quadrupole couplings missed 83 measured ones of various elements, three of them Sb's, by 10% in the median."}, "notes": ["The parameters are for atoms at rest. Velocities are for the γ ray of 37.13 keV. The coupling is eQVzz, for the ground level's tabulated quadrupole moment Q of −543 mb (Stone, IAEA, INDC(NDS)-0833, 2021). A site's number counts its element's sites in the structure's order.", "The isomer shift is against InSb, from the density at the nucleus by a straight line that is fitted to the measured shifts of 16 sites. In our tests that line put InSb itself at +0.47 mm/s, and not at zero. How well it ranks similar crystals hasn't been tested.", "Spin–orbit coupling is left out, which can move the gradients at and beside Sb. In our tests it moved some heavy elements' by next to nothing, and Bi's in Bi₂Se₃ by over half.", "Where the asymmetry is near 1, the signs and Vzz's axis say little.", "The remaining notes are on the crystal's structure and ground state.", "The gap in r²SCAN is typically 20 to 30% too narrow, by our tests."], "caution": "Some of these results are doubtful; see the notes after them.", "structure": {"cell": {"a": 7.235, "b": 7.259, "c": 10.422}, "sites": [["Sb", "4c", 0.2349, 0, 0], ["Sb", "4c", 0.25, 0, 0.4875], ["Sb", "4d", 0, 0.2528, 0.2416], ["O", "2a", 0, 0, 0.1686], ["O", "2a", 0, 0, 0.5546], ["O", "2a", 0, 0, 0.9115], ["O", "2b", 0, 0.5, 0.3063], ["O", "2b", 0, 0.5, 0.9224], ["O", "8e", 0.1908, 0.2884, 0.1069], ["O", "8e", 0.1959, 0.2081, 0.3678]], "relaxed_in": "r²SCAN", "starting_structure": "a calculated one from the Materials Project"}, "values": {"sites": {"Sb1": {"isomer_shift_mm_per_s": -7.83, "quadrupole_coupling_mm_per_s": 19.9, "Vzz_1e21_V_per_m2": -45.4, "asymmetry": 0.28, "Vzz_axis": "towards a neighbouring O"}, "Sb2": {"isomer_shift_mm_per_s": 8.56, "quadrupole_coupling_mm_per_s": 5.64, "Vzz_1e21_V_per_m2": -12.9, "asymmetry": 0.42, "Vzz_axis": "towards a neighbouring O"}, "Sb3": {"isomer_shift_mm_per_s": 8.7, "quadrupole_coupling_mm_per_s": 1.99, "Vzz_1e21_V_per_m2": 4.54, "asymmetry": 0.98}}, "mean_isomer_shift_mm_per_s": 3.14}, "ground_state": {"method": "r²SCAN", "program": "dft", "energy_above_hull_meV_per_atom": 55, "magnetic_order": "none"}, "notes_on_the_results": {"notes": ["At Sb3 the asymmetry is so near 1 that the quadrupole coupling and Vzz have no sign.", "By Löwdin's projections, Sb1's valence shell holds 1.82 s and 1.67 p electrons, of which the p orbital along the axis of Vzz holds 0.68 electrons, and the two across it 0.49 each on average; Sb2's valence shell holds 0.98 s and 1.74 p electrons, of which the p orbital along the axis of Vzz holds 0.59 electrons, and the two across it 0.58 each on average; Sb3's valence shell holds 0.96 s and 1.75 p electrons, of which the p orbital along the axis of Vzz holds 0.60 electrons, and the two across it 0.58 each on average. These counts move charge from anions to cations, so they compare only between sites with like neighbours, and to about 0.03 electron. In our tests an imbalance of under 0.2 electron followed the gradient poorly. In a few test crystals an s electron was worth about −19 mm/s of shift, and a p electron +1."]}, "run_times": {"this_property": ["r²SCAN single point with electric field gradients (19 atoms, 5×5×5 k-mesh): 24 s on 4 vCPUs (AMD EPYC).", "r²SCAN single point (19 atoms, 5×5×5 k-mesh): 46 s on 4 vCPUs (AMD EPYC).", "Together these used 4.7 vCPU-minutes."]}}